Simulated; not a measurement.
{"formula": "CrAs", "space_group": "P6_3/mmc", "property": "relaxed structure and ground state", "method": {"name": "r²SCAN+rVV10", "program": "dft", "in_general": "The crystal is relaxed with density functional theory in a plane-wave PAW code, using r²SCAN+rVV10, with spin. That is r²SCAN, a meta-GGA functional, with the nonlocal rVV10 term for dispersion forces. DFT starts from a learned potential's guess (PET-MAD or PET-OMat) where that lies near the starting structure, and from the starting structure too where the guess goes far. A few collinear magnetic orders are tried wherever a moment survives, and the relaxation keeps the starting symmetry unless such an order lowers it. All this is at 0 K, for perfectly ordered crystals, without zero-point energy, spin–orbit coupling or a Hubbard U.", "caveats": ["In our tests, without rVV10, r²SCAN made most magnetic metals' net moments too large, a few by over half. A weak moment can be several times too large, and even a large one may not be real.", "r²SCAN puts the magnetic metals Cr, Fe and Co too low in energy beside many of their compounds, so one that has been made can seem unstable, most of all where that element is among its competing phases. In our tests, the formation energies of CoSb, Co₂P, Zr₂Co, HfCo₂, FeGe, FeSi and Cr₃Si lay about 0.1 to 0.2 eV per atom above measured ones, but those of Pt's alloys with Cr or Fe (CrPt₃, FePt, FePt₃ and Fe₃Pt) lay about as far below."]}, "notes": ["r²SCAN puts the magnetic metals Cr, Fe and Co too low in energy beside many of their compounds, so one that has been made can seem unstable, most of all where that element is among its competing phases. In our tests, the formation energies of CoSb, Co₂P, Zr₂Co, HfCo₂, FeGe, FeSi and Cr₃Si lay about 0.1 to 0.2 eV per atom above measured ones, but those of Pt's alloys with Cr or Fe (CrPt₃, FePt, FePt₃ and Fe₃Pt) lay about as far below.", "In our tests, without rVV10, r²SCAN made most magnetic metals' net moments too large, a few by over half. A weak moment can be several times too large, and even a large one may not be real."], "structure": {"cell": {"a": 3.747, "c": 5.43}, "sites": [["Cr", "2a", 0, 0, 0], ["As", "2c", "1/3", "2/3", 0.25]], "relaxed_in": "r²SCAN+rVV10", "starting_structure": "a measured one from the Crystallography Open Database", "before_relaxation": {"space_group": "Pnma", "cell": {"a": 5.741, "b": 3.486, "c": 6.222}, "sites": [["Cr", "4c", 0.01, 0.25, 0.19], ["As", "4c", 0.2, 0.25, 0.58]]}}, "values": {"volume_Å3_per_atom": 16.51, "density_g_per_cm3": 6.38, "formation_energy_eV_per_atom": -0.411, "cohesive_energy_eV_per_atom": 3.81, "band_gap_eV": 0.0, "magnetic_order": "antiferromagnetic", "net_spin_moment_μB_per_formula_unit": 0.0, "largest_atomic_spin_moment_μB": 2.8}, "measured": ["The calculation began from the structure of COD 9008929 (Wyckoff, Crystal Structures, volume 1, 1963)."], "notes_on_the_results": {"notes": ["Relaxed CrAs: space group P6_3/mmc, 4 atoms in the primitive cell, 16.51 Å³ per atom, 6.38 g/cm³", "The crystal began in space group Pnma with 8 atoms in the primitive cell, and ended within 0.03 Å of this higher symmetry.", "Neighbours: Cr has 6 As at 2.55 Å and 2 Cr at 2.71 Å [CrAs₆ octahedron, angles 86 to 94°]. As has 6 Cr at 2.55 Å.", "Formation energy: −0.411 eV per atom, from antiferromagnetic bcc Cr (space group Im-3m) and grey As (space group R-3m).", "Magnetism: antiferromagnetic, with no net moment. Spins are opposed in all of the Cr–Cr pairs at 2.71 Å and in none at 3.75 Å. The spins form alternating (001) layers, 2.7 Å apart. The moments within atomic spheres, whose radii are about 0.4 of each atom's shortest bond and so grow with it, are Cr ±2.80 μB.", "This is the lowest state found from 26 collinear starts. On one structure close to the final one, rougher runs with fewer k-points give the states these energies in meV per Cr, by the share of Cr–Cr pairs that are opposed: this order (all at 2.71 Å, none at 3.75 Å and none at 6.49 Å), −129; all at 2.71 Å, 2/3 at 3.75 Å and 2/3 at 6.49 Å, −45; parallel, 0; half at 2.71 Å, 2/3 at 3.75 Å and 2/3 at 6.49 Å, +8.8. With each relaxed and with the full k-points, this state lies 32 meV per Cr below parallel spins. The list leaves out further states, from +87 up.", "Band gap (r²SCAN+rVV10): none, so it is a metal. The density of states at the Fermi level, averaged over about 0.1 eV, is 0.32 per eV per atom."]}, "run_times": {"this_calculation": ["r²SCAN+rVV10 single point, 16 runs (8 atoms, spin-polarised): from 8 s (90 k-points) to 33 s (240 k-points, light settings) on 4 vCPUs, summing to 4.3 min.", "r²SCAN+rVV10 single point, 21 runs (spin-polarised): from 4 s (8 atoms, 240 k-points, light settings) to 33 s (8 atoms, 648 k-points) on 16 vCPUs, summing to 3.8 min.", "r²SCAN+rVV10 relaxation, 20 runs (spin-polarised): from 9 s (8 atoms, 300 k-points, 3 steps) to 54 s (16 atoms, 180 k-points, 6 steps) on 16 vCPUs, summing to 8.5 min.", "r²SCAN+rVV10 single point with band energies (4 atoms, 3,300 k-points, bands at 828 k-points, spin-polarised): 16 s on 16 vCPUs (AMD EPYC).", "Together these used 3.6 vCPU-hours."]}}